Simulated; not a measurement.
{"title": "Diffusion of Mn through hexagonal MoC, by Mo vacancies", "series": ["Guests in hexagonal MoC, on the Mo site", "Mn in conducting carbides, on a metal's site"], "method": "Plane-wave PAW DFT in our DFT code, in a neutral periodic cell of the ideal crystal, of fixed size, at 0 K, with no zero-point energy or spin–orbit coupling. The learned potential PET-OMat-S 1.0 proposed starting structures, and gives none of the values. r²SCAN relaxed them with quicker settings: a 2×2×2 k-mesh, a smearing of 0.2 eV, coarser grids, larger cores for a host's late metals, and plane waves that fade out around 390 eV. r²SCAN's energies are single points at those structures, on a 6×6×6 mesh (interpolated from a coarser one) with that cutoff at 510 eV and a search for lower electronic and magnetic states, and are extrapolated from a smearing of 0.1 eV to none. PBEsol, RPBE and optB86b-vdW gave single points on the coarse mesh, with spin only where r²SCAN has moments and with those structures stretched to each one's own lattice, and take r²SCAN's correction for the mesh.", "search": "The potential found 23 forms and tried 81 paths between them. r²SCAN then made 17 relaxations, screened the saddles that could matter by single points, and made 7 climbing-image elastic bands, from bent starts. No saddle's vibrations were calculated. The search allows one vacancy, within 5.1 Å of the guest, and at most one host atom on a wrong site, so it leaves out clusters of vacancies. This is diffusion through the perfect lattice, while in a real film grain boundaries are often much faster.", "definitions": "The migration barrier is the highest saddle of the lowest path found on which the guest can travel without end, over the defect's lowest form. The pair has to travel as a whole, so the vacancy must also get round the guest, or leave it and come back. A binding energy is positive where the two attract. The activation energies are the highest saddle over the lone guest on its site, with and without the cost of making the vacancy, and hold at low temperature while few guests are paired. But where a vacancy costs less than the binding energy, most guests on these sites are paired in equilibrium, so the one with equilibrium vacancies counts from the pair, and equals the migration barrier. Clusters aren't allowed for. A guest that prefers another sort of site has to pay that difference too. A removed host atom goes to a reservoir at either of two limits. Each is where the host meets that pure element (body-centred cubic Mo; diamond) or, if that comes first, where the other element's vacancies cost nothing. Each method has its own limits, which are named as in r²SCAN. These are outer bounds, which ignore antisites, the host's other compounds and any that the guest would form. A relaxation volume is by how much the defect would swell the crystal at a fixed shape (which the bulk modulus also assumes), and directions are on the conventional cell's three axes.", "known_errors": "Against measurements, the main method's activation energies with equilibrium vacancies, taken at a pure element's chemical potential or midway between the two and not at these records' narrower limits, were 51% off on average (2.25 eV, and at worst 101% too high, for Mo in MoSi₂) for 10 cases in TiC, ZrC, NbC, NiAl, MoSi₂, TiSi₂, CoSi₂ and TiN, and 9 were too high. That misses our mark for the values. The other functionals erred alike. The cell's size and the search's limits explain a part. The rest, which wasn't tested, is probably that real samples are off stoichiometry, and diffuse by clusters of defects or along boundaries. So diffusion in a real film may be many decades faster. The barrier wasn't checked apart from the other terms. In tests, a final mesh 1.6 times as dense moved 9 barriers by 0.01 eV on average (0.4% of their size, and 0.03 eV at most), and 21 vacancies' formation energies by 0.03 eV on average (1.4% of their size, and 0.13 eV at most). Cells of twice the size moved 14 barriers by 0.09 eV on average (3.0% of their size, and 0.39 eV at most), and 12 vacancies' formation energies by 0.07 eV on average (2.3% of their size, and 0.29 eV at most). VASP in our DFT code's place moved 7 barriers by 0.01 eV on average (0.3% of their size, and 0.02 eV at most), and 4 vacancies' formation energies by 0.01 eV on average (0.3% of their size, and 0.02 eV at most). The search can miss a lower path or form. Of 53 routes that a test searched again, twice as hard and with other potentials, 4 ended with a saddle or a resting form over 0.1 eV lower, and 2 with one that much higher, by up to 23% of the barrier. Binding energies are less sure in proportion. The denser mesh moved 7 of them by 0.03 eV on average (9% of their size, and 0.06 eV at most), and the larger cells moved 10 by 0.04 eV (10%, and 0.14 eV at most).", "host": {"name": "hexagonal MoC", "structure": "WC type", "space_group": "P-6m2 (187)", "r²SCAN lattice constants, Å": [2.912, 2.912, 2.817], "r²SCAN bulk modulus, GPa": 365, "supercell": "128 sites, at least 11.27 Å from their images", "formation energy, eV per atom": {"r²SCAN": -0.21, "PBEsol": -0.22, "RPBE": -0.18, "optB86b-vdW": -0.22}, "r²SCAN mean Bader charges, e": {"Mo": 1.34, "C": -1.34}, "r²SCAN chemical potentials, in eV from the pure elements'": {"Mo-rich": {"Mo": 0.0, "C": -0.43}, "C-rich": {"Mo": -0.43, "C": 0.0}}}, "values": {"migration barrier, eV": {"r²SCAN": 2.78, "PBEsol": 3.31, "RPBE": 2.96, "optB86b-vdW": 3.18}, "vacancy's formation energy, eV": {"against pure Mo": {"r²SCAN": 5.99, "PBEsol": 6.28, "RPBE": 5.59, "optB86b-vdW": 6.09}, "Mo-rich": {"r²SCAN": 5.99, "PBEsol": 6.28, "RPBE": 5.59, "optB86b-vdW": 6.09}, "C-rich": {"r²SCAN": 5.57, "PBEsol": 5.83, "RPBE": 5.22, "optB86b-vdW": 5.64}}, "activation energy with equilibrium vacancies, eV": {"Mo-rich": {"r²SCAN": 8.66, "PBEsol": 9.48, "RPBE": 8.45, "optB86b-vdW": 9.16}, "C-rich": {"r²SCAN": 8.23, "PBEsol": 9.03, "RPBE": 8.08, "optB86b-vdW": 8.71}}, "binding energy of the lowest pair, eV": {"r²SCAN": 0.12, "PBEsol": 0.11, "RPBE": 0.1, "optB86b-vdW": 0.11}, "activation energy at a fixed concentration of vacancies, eV": {"r²SCAN": 2.66, "PBEsol": 3.2, "RPBE": 2.86, "optB86b-vdW": 3.08}, "r²SCAN binding energy of a pair 5.04 Å apart, eV": 0.06, "the path's highest hop that moves the guest": {"in which": "the guest moves 2.98 Å", "its top over the lowest pair, eV": {"r²SCAN": 2.04, "PBEsol": 2.93, "RPBE": 2.45, "optB86b-vdW": 2.76}}, "directions": "That barrier is for travel within the (0 0 1) plane or any equivalent. A vacancy that goes further than 5.1 Å from the guest wasn't tried, and might open more directions at that barrier.", "migration barrier in all three dimensions (an upper bound), eV": {"r²SCAN": 3.32, "PBEsol": 3.55, "RPBE": 3.27, "optB86b-vdW": 3.43}, "agreement": "r²SCAN, PBEsol, RPBE and optB86b-vdW put the migration barrier from 2.78 to 3.31 eV, a spread of 19% of r²SCAN's value."}, "rates": {"about": "Each is log₁₀ of a rate in s⁻¹, as ν exp(−E/kT) with that functional's energy. ν is 4.2 THz, the frequency in a sine-shaped well of the limiting hop's r²SCAN height, length and mass. That leaves out the entropy and the number of equivalent hops, which can add two or more decades, and an error of 0.1 eV is 0.75 decades at 400 °C.", "one pair's passages over the highest saddle": {"100 °C": {"r²SCAN": -24.9, "PBEsol": -32.0, "RPBE": -27.4, "optB86b-vdW": -30.3}, "400 °C": {"r²SCAN": -8.2, "PBEsol": -12.1, "RPBE": -9.6, "optB86b-vdW": -11.2}, "800 °C": {"r²SCAN": -0.4, "PBEsol": -2.9, "RPBE": -1.3, "optB86b-vdW": -2.3}}}, "the lowest form, in r²SCAN": {"form": "The guest is on a site of Mo, 0.02 Å from its centre. Empty site: Mo (4.1 Å from the guest).", "guest's nearest atoms' distances, Å": {"C": [2.04, 2.13, 2.14, 2.15, 2.17, 2.18]}, "guest's Bader charge, e": 0.95, "guest's Bader volume, Å³": 8.9, "guest's moment, μB": 0.67, "relaxation volume, Å³": -6.6, "atoms around the guest (x y z from it, Å)": "C 1.39 -0.73 -1.30; C 0.00 1.63 1.37; C -0.02 1.63 -1.38; C 1.42 -0.86 1.36; C -1.44 -0.85 1.38; C -1.45 -0.85 -1.38; Mo 0.02 -0.04 -2.78; Mo -0.01 -0.03 2.79; Mo 1.44 2.49 0.00; Mo -1.45 2.48 0.00; Mo 2.89 -0.01 0.00; Mo 1.43 -2.52 -0.10; Mo -2.90 -0.02 0.00; Mo -1.47 -2.54 0.00"}, "the highest saddle, in r²SCAN": {"on a hop in which": "an atom of Mo moves 2.8 Å", "that atom's nearest atoms' distances, Å": {"C": [1.93, 1.93, 2.46, 2.46, 2.48, 2.48], "Mo": [2.47]}, "guest's nearest atoms' distances, Å": {"C": [2.15, 2.15, 2.15, 2.15, 2.2, 2.2]}, "guest's Bader charge, e": 1.05, "guest's Bader volume, Å³": 9.2, "guest's moment, μB": 2.25, "relaxation volume, Å³": -2.5, "guest's moment in the other methods, μB": {"PBEsol": 0.81, "RPBE": 1.3, "optB86b-vdW": 0.98}, "atoms around the guest (x y z from it, Å)": "C 0.08 1.64 -1.38; C -1.39 -0.89 -1.38; C 0.08 1.64 1.39; C -1.39 -0.89 1.38; C 1.42 -0.82 -1.47; C 1.42 -0.82 1.47; Mo 0.06 -0.04 -2.80; Mo 0.06 -0.04 2.80; Mo -1.37 2.48 0.00; Mo -2.83 -0.05 0.00; Mo 2.49 -1.46 0.00; Mo 1.57 2.44 0.00; Mo -1.33 -2.58 0.00"}, "path": {"about": "Energies here are r²SCAN's with the quicker settings, over form A, which is the lowest with the final ones. These hops can be repeated without end, and each round advances the guest by 2.52 Å along [1 -1 0] on average.", "forms": {"A": {"energy, eV": 0.0, "form": "The guest is on a site of Mo, 0.02 Å from its centre. Empty site: Mo (4.1 Å from the guest)."}, "B": {"energy, eV": 0.0, "form": "The guest is on a site of Mo, 0.06 Å from its centre. Empty site: Mo (2.9 Å from the guest)."}, "C": {"energy, eV": 1.99, "form": "The guest is on a site of Mo, 0.26 Å from its centre. Empty or shared sites: Mo (3.1 Å from the guest), Mo (3.1 Å from the guest). An atom of Mo (2.3 Å from the guest) lies off the sites, 2.0 Å from an atom of C."}}, "hops": [{"from": "B", "to": "C", "in which": "an atom of Mo moves 1.48 Å", "top, eV": 2.2}, {"from": "C", "to": "B", "in which": "an atom of Mo moves 1.48 Å", "top, eV": 2.2}, {"from": "B", "to": "B", "in which": "an atom of Mo moves 2.8 Å", "top, eV": 2.8}, {"from": "B", "to": "B", "in which": "the guest moves 2.98 Å", "top, eV": 2.04}]}, "run_times": ["r²SCAN relaxation of the perfect supercell, in our DFT code (128 atoms): 54 s on 16 vCPUs (AMD EPYC).", "r²SCAN single points at the full cutoff, on the fine mesh with a search for lower electronic states, and on the coarse mesh, in our DFT code, 2 runs (127 to 128 atoms): 693 to 853 s each on 16 vCPUs (AMD EPYC).", "single points in PBEsol, RPBE, optB86b-vdW, in our DFT code, 2 runs (127 to 128 atoms): 213 to 249 s each on 8 vCPUs (AMD EPYC).", "relaxations of a reference crystal or molecule in each functional, in our DFT code, 8 runs (1 to 8 atoms): 5 to 45 s each on 8 vCPUs (AMD EPYC).", "a search for forms and paths with the learned potential PET-OMat-S 1.0, which only proposes structures (127 atoms): 744 s on 8 vCPUs (AMD EPYC).", "a stretch of the search for the lowest path, which is many r²SCAN relaxations and elastic bands, in our DFT code (127 atoms): 358 s on one H100.", "r²SCAN single points at the full cutoff, on the fine mesh with a search for lower electronic states, and on the coarse mesh, in our DFT code, 6 runs (127 to 128 atoms): 31 to 40 s each on one H100.", "single points in PBEsol, RPBE, optB86b-vdW, in our DFT code, 2 runs (127 to 128 atoms): 28 to 118 s each on one H100.", "a search for single sites' forms with the learned potential PET-OMat-S 1.0, which only proposes structures, 2 runs (127 to 128 atoms): 90 to 419 s each on 4 vCPUs (AMD EPYC).", "r²SCAN relaxations of one site, in our DFT code, 2 runs (127 to 128 atoms): 311 to 503 s each on 8 vCPUs (AMD EPYC)."]}